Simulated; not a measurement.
{"formula": "Y2Cr2C3", "space_group": "C2/m", "property": "Bader charges", "method": {"name": "r²SCAN, with Bader's analysis of the density", "program": "our DFT code", "known_error": "In our tests on over 100 crystals, our DFT code's and VASP's mean charges of an element differed by 0.01 e in the median, and by about 0.3 e at most, in perchlorates, where our DFT code's match a calculation with all the electrons."}, "notes": ["Sites are numbered by element in the order of the structure's list, and are given only where an element's atoms differ by 0.05 e or more.", "A Bader charge is not an oxidation state: in a salt it's usually smaller, and in an alloy it also counts how the atoms share the space.", "Our own script averages the atoms' charges, and gives any maximum of the density on a bond between two like atoms of a non-metal or metalloid to those atoms.", "Electrons between the atoms, as in an electride, count as an atom's unless the density has a maximum there.", "The remaining notes are on the crystal's structure and ground state.", "A crystal with this formula and space group has been made, but this one began from another, predicted structure, and needn't have the same arrangement of atoms.", "r²SCAN puts the magnetic metals Cr, Fe and Co too low in energy beside many of their compounds, so one that has been made can seem unstable, most of all where that element is among its competing phases.", "r²SCAN can give a metal moments that are too large, or that the real one lacks, and can choose the wrong order."], "caution": "The crystal's structure or ground state is in some doubt; see the notes after the results.", "structure": {"cell": {"a": 11.352, "b": 3.356, "c": 5.562, "beta": 113.81}, "sites": [["Y", "4i", 0.3942, 0, 0.1718], ["Cr", "4i", 0.1623, 0, 0.325], ["C", "2a", 0, 0, 0], ["C", "4i", 0.2477, 0, 0.7123]], "relaxed_in": "r²SCAN", "starting_structure": "a guess, made by putting other elements into a structure that a learned potential had relaxed, and scaling its cell"}, "values": {"mean_charges_e": {"Y": 1.7, "Cr": 0.99, "C": -1.79}, "charges_of_unlike_sites_e": {"C1": -1.9, "C2": -1.74}, "mean_basin_volumes_Å3": {"Y": 14.7, "Cr": 11.9, "C": 14.6}}, "ground_state": {"method": "r²SCAN", "program": "our DFT code", "energy_above_hull_meV_per_atom": 27, "magnetic_order": "antiferromagnetic"}, "notes_on_the_results": {"notes": ["The remaining notes are on the crystal's structure and ground state.", "The crystal lies 27 meV per atom above another structure of this formula, one from the Materials Project in space group C2/m too but with its atoms arranged differently.", "The search for the ground state also went on from the structure and moments of another calculation of this crystal, which had ended lower than its usual starts, and whose times aren't counted here. That calculation began from its own structure, in space group C2/m, which may have been a measured one."]}, "run_times": {"this_property": ["Our DFT code, r²SCAN single point with Bader charges (14 atoms, 540 k-points, spin-polarised): 4.9 min on 4 vCPUs (Intel Xeon)."]}}